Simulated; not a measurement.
{"material": "amorphous SiO₂/largely crystalline HfO₂ with an oxide layer of 75% Ta and 25% Li", "family": "dipole layers between amorphous silica and largely crystalline hafnia", "design": {"dopant": "Li", "codopant": "Ta", "share": 75}, "added_cations_1e14_per_cm2": {"Li": 1.81, "Ta": 5.44}, "method": "Learned potentials made this structure. NEP89 quenched the two films, and PET-MAD relaxed them, and then, with every mass set to 25 u, melted the middle of the stack at 5000 K, held it at 3200 K for 4.5 ps, cooled it to 1400 K in 9 ps and then to 100 K, and relaxed it. r²SCAN at 500 eV (PAW, Γ point, dipole correction) then relaxed it for up to 12 steps, towards 0.12 eV/Å. Atoms tagged 0 stayed where the potentials put them, and those tagged 2 moved as one body. The undoped stacks' and crystalline oxides' values were calculated beforehand in the DFT code, with the same PAW files. A threshold shift is the vacuum step of a blank, which is the same stack with a layer of HfO₂, less this stack's.", "check_against_measurements": "This method missed its check: for six elements, differences between mean shifts were 0.32 V off, where 0.25 was allowed and predicting no change gives 0.44. That supports a large change's direction, and not its size. The other quantities are unchecked. No measured shift was compared for Li.", "limits": "There is no silicon channel, gate metal or fixed charge, and the layer was put at the interface by hand. The potentials have no explicit long-range electrostatics. PET-MAD's energies favour large dipoles more than r²SCAN's do, so it probably exaggerates differences between layers. The slab's free faces can set its gap. The melt's height is fixed by an assumed volume for each oxide, which the added thickness mostly repeats.", "note": "This is one small glass. Its step scatters from glass to glass by 0.6 to 1.2 V, depending on the layer, so only the mean of many is a prediction. A state's shares are as the DFT code divides it among the atoms, and another division would give other shares.", "zero_of_the_shifts": "The blank only adds HfO₂ to HfO₂, which should shift nothing, yet its vacuum step lies 0.26 ± 0.05 V from that of the stack with no layer, for an unknown cause. So the zero of these shifts is unsure by about that much, and those from the blank were mostly more negative than the measured ones.", "threshold_shift_of_all_cells_V": {"mean": -0.517, "standard_error": 0.08, "cells": 126, "mean_from_the_stack_with_no_layer": -0.257}, "r2SCAN": {"vacuum_step_hafnia_less_silica_eV": -2.941, "slab_gap_eV": 3.194, "highest_filled_state_shares": {"Si": 0.04, "O": 0.95, "Hf": 0.0, "Ta": 0.0, "Li": 0.0}, "lowest_empty_state_shares": {"Si": 0.0, "O": 0.4, "Hf": 0.41, "Ta": 0.2, "Li": 0.0}, "threshold_shift_V": 1.568, "largest_force_left_eV_per_angstrom": 0.105, "dopants": {"Li": {"effective_coordination_number": 2.96, "oxygen_bond_angstrom": 1.978, "share_of_its_oxygens_on_Si": 0.57, "share_of_its_oxygens_on_Hf": 0.43}, "Ta": {"effective_coordination_number": 4.44, "oxygen_bond_angstrom": 1.905, "share_of_its_oxygens_on_Si": 0.2, "share_of_its_oxygens_on_Hf": 0.64}}, "Si_O_Si_bridges": 46, "oxygens_on_one_Si": 6, "O_O_bonds": 0}, "structure_from_the_learned_potentials": {"cell_angstrom": [10.5, 10.5, 29.0], "elements": "Si Si Si O Si O Si O O O O Si Si Si Si O O Si O Si Si O O Si O Si O O Si O O Si O Si O Si Si O Si Si Si O O O O O O O O Si O O O O Si O O O O O O O O O O O O O O O O O O Hf Hf O O O O O O O O O Hf O O O O O O O O Hf O O O Hf O Hf O O Hf O Hf Hf Hf O O O Hf O O Hf Hf O O Hf O O Hf Hf O O O Hf Hf O O Hf Hf O Hf O O O O Hf Hf O O Hf O O O Ta O O O O O Ta Ta O O Li Li Ta O Ta O O O O Ta O O O", "tags": "101111000111011101011101101001101000010001110000010101001001000001010111211112112111222122212111221211221122222222112222112121111211212112121221111111111111111111111111", "positions_angstrom": [[2.647, 6.221, 11.593], [4.583, 10.281, 6.198], [5.48, 6.514, 11.156], [2.038, 9.739, 11.678], [0.83, 8.659, 11.825], [8.222, 3.878, 10.171], [7.96, 3.932, 8.584], [3.571, 0.845, 5.44], [2.392, 4.998, 7.702], [0.191, 3.884, 10.882], [5.844, 7.047, 9.655], [9.27, 4.699, 11.095], [2.43, 1.911, 5.957], [2.741, 0.686, 11.481], [4.423, 3.476, 10.269], [2.983, 0.722, 9.903], [4.439, 0.126, 7.801], [1.701, 3.504, 11.292], [9.932, 1.533, 7.456], [8.344, 0.648, 11.426], [6.818, 8.96, 12.501], [4.095, 6.659, 12.135], [4.771, 2.489, 8.978], [5.489, 1.39, 12.412], [5.011, 4.933, 10.486], [3.667, 1.329, 8.602], [2.831, 6.475, 9.984], [2.744, 3.464, 5.529], [8.448, 7.494, 6.755], [1.55, 7.257, 12.189], [4.143, 0.386, 12.279], [3.612, 7.319, 6.485], [2.225, 4.766, 12.194], [7.721, 10.218, 6.016], [0.664, 5.128, 5.836], [2.115, 6.365, 8.533], [6.062, 6.389, 8.223], [6.912, 1.404, 11.575], [2.249, 4.91, 6.077], [8.604, 1.15, 8.31], [9.87, 1.815, 5.852], [2.771, 3.517, 10.083], [9.667, 6.894, 13.973], [9.168, 6.245, 10.496], [9.361, 3.34, 5.515], [0.924, 1.578, 5.388], [7.606, 2.42, 8.125], [9.434, 7.773, 8.033], [8.337, 8.736, 5.714], [9.967, 7.24, 9.486], [4.711, 6.505, 7.363], [1.85, 1.988, 11.958], [7.852, 10.403, 7.629], [7.153, 8.085, 13.859], [9.651, 4.77, 6.258], [9.295, 4.494, 7.831], [0.602, 6.248, 8.971], [6.132, 10.405, 5.671], [3.072, 6.178, 5.429], [8.91, 4.68, 12.654], [4.128, 8.732, 5.899], [7.008, 7.414, 7.448], [8.808, 6.131, 5.924], [6.715, 4.896, 8.213], [2.352, 7.602, 7.494], [9.372, 1.107, 12.69], [8.712, 0.802, 5.273], [0.018, 8.476, 10.421], [2.51, 1.845, 7.584], [8.079, 9.543, 11.649], [6.754, 6.108, 12.038], [8.912, 0.883, 9.911], [8.56, 1.547, 23.654], [3.182, 6.669, 19.542], [8.446, 10.163, 19.631], [4.946, 6.762, 18.233], [4.309, 10.213, 17.909], [8.53, 3.298, 21.699], [9.158, 2.982, 17.779], [5.647, 8.359, 11.634], [0.875, 8.533, 23.727], [4.23, 1.551, 19.816], [7.527, 5.313, 18.805], [9.841, 6.972, 17.857], [4.684, 5.035, 22.184], [8.563, 8.539, 23.663], [8.527, 10.286, 21.707], [2.051, 5.056, 19.874], [5.804, 3.289, 21.887], [3.314, 1.54, 23.666], [8.533, 6.797, 21.698], [4.627, 5.073, 20.125], [0.56, 6.792, 21.898], [2.692, 3.202, 19.638], [3.526, 4.391, 15.311], [9.665, 4.982, 20.112], [3.315, 8.53, 23.654], [7.274, 6.788, 23.28], [1.626, 1.415, 19.513], [9.94, 5.043, 22.185], [4.744, 2.638, 11.611], [8.381, 5.707, 15.802], [7.268, 3.293, 23.28], [3.281, 6.769, 21.706], [8.783, 6.735, 19.54], [2.981, 10.334, 19.499], [9.94, 8.538, 22.196], [3.274, 10.292, 21.709], [3.275, 3.28, 21.7], [3.313, 5.026, 23.66], [9.94, 1.541, 22.192], [0.873, 1.541, 23.722], [0.87, 5.041, 23.718], [7.271, 10.29, 23.288], [5.733, 8.668, 18.425], [0.798, 5.127, 15.711], [0.552, 3.291, 21.901], [2.025, 10.287, 23.297], [6.124, 8.536, 23.711], [0.553, 10.288, 21.914], [8.428, 3.414, 19.566], [5.629, 4.829, 18.445], [6.119, 5.04, 23.709], [2.01, 8.432, 19.274], [8.56, 5.047, 23.65], [7.794, 5.989, 13.674], [5.494, 1.59, 17.952], [6.671, 0.158, 18.882], [9.331, 1.544, 19.983], [2.023, 6.783, 23.29], [0.467, 8.704, 17.973], [4.416, 8.618, 20.058], [4.683, 1.54, 22.189], [9.833, 8.568, 20.009], [6.121, 1.546, 23.713], [1.433, 3.254, 17.745], [7.369, 8.258, 19.48], [4.691, 8.534, 22.187], [0.125, 1.634, 17.714], [5.799, 10.29, 21.903], [9.678, 10.272, 18.018], [2.024, 3.287, 23.288], [5.806, 6.785, 21.889], [3.864, 3.747, 18.025], [3.969, 1.766, 16.238], [3.127, 0.118, 15.93], [0.033, 9.241, 13.1], [6.502, 0.79, 16.326], [6.652, 8.514, 16.637], [8.617, 10.078, 14.991], [6.495, 2.96, 19.167], [6.666, 9.781, 15.269], [10.166, 0.248, 14.217], [5.499, 2.099, 13.907], [6.278, 10.312, 13.344], [8.142, 3.999, 16.519], [3.989, 8.794, 12.381], [10.061, 6.579, 15.701], [4.53, 9.604, 15.249], [5.19, 3.49, 15.084], [2.488, 6.246, 17.559], [1.82, 10.363, 17.446], [6.231, 4.778, 14.396], [10.41, 1.445, 15.756], [2.296, 4.632, 16.743], [1.812, 0.18, 14.63], [6.109, 3.474, 16.754], [0.481, 8.268, 16.042]]}, "structure_after_r2SCAN": {"cell_angstrom": [10.5, 10.5, 29.0], "elements": "Si Si Si O Si O Si O O O O Si Si Si Si O O Si O Si Si O O Si O Si O O Si O O Si O Si O Si Si O Si Si Si O O O O O O O O Si O O O O Si O O O O O O O O O O O O O O O O O O Hf Hf O O O O O O O O O Hf O O O O O O O O Hf O O O Hf O Hf O O Hf O Hf Hf Hf O O O Hf O O Hf Hf O O Hf O O Hf Hf O O O Hf Hf O O Hf Hf O Hf O O O O Hf Hf O O Hf O O O Ta O O O O O Ta Ta O O Li Li Ta O Ta O O O O Ta O O O", "tags": "101111000111011101011101101001101000010001110000010101001001000001010111211112112111222122212111221211221122222222112222112121111211212112121221111111111111111111111111", "positions_angstrom": [[2.606, 6.201, 11.592], [4.583, 10.281, 6.198], [5.388, 6.514, 11.108], [1.992, 9.723, 11.664], [0.792, 8.635, 11.79], [8.187, 3.863, 10.174], [7.96, 3.932, 8.584], [3.571, 0.845, 5.44], [2.392, 4.998, 7.702], [0.148, 3.87, 10.87], [5.79, 7.059, 9.633], [9.236, 4.684, 11.084], [2.43, 1.911, 5.957], [2.679, 0.678, 11.462], [4.382, 3.47, 10.255], [2.97, 0.715, 9.898], [4.439, 0.126, 7.801], [1.656, 3.487, 11.265], [9.932, 1.533, 7.456], [8.253, 0.604, 11.35], [6.716, 8.938, 12.402], [4.052, 6.61, 12.161], [4.771, 2.489, 8.978], [5.437, 1.363, 12.352], [4.958, 4.93, 10.468], [3.667, 1.329, 8.602], [2.822, 6.478, 9.992], [2.744, 3.464, 5.529], [8.448, 7.494, 6.755], [1.508, 7.242, 12.184], [4.066, 0.396, 12.288], [3.612, 7.319, 6.485], [2.176, 4.743, 12.178], [7.721, 10.218, 6.016], [0.664, 5.128, 5.836], [2.115, 6.365, 8.533], [6.062, 6.389, 8.223], [6.814, 1.351, 11.449], [2.249, 4.91, 6.077], [8.604, 1.15, 8.31], [9.87, 1.815, 5.852], [2.73, 3.498, 10.064], [9.544, 6.904, 13.872], [9.161, 6.231, 10.496], [9.361, 3.34, 5.515], [0.924, 1.578, 5.388], [7.606, 2.42, 8.125], [9.434, 7.773, 8.033], [8.337, 8.736, 5.714], [9.956, 7.219, 9.471], [4.711, 6.505, 7.363], [1.78, 1.971, 11.94], [7.852, 10.403, 7.629], [7.034, 8.074, 13.775], [9.651, 4.77, 6.258], [9.295, 4.494, 7.831], [0.604, 6.235, 8.982], [6.132, 10.405, 5.671], [3.072, 6.178, 5.429], [8.834, 4.644, 12.638], [4.128, 8.732, 5.899], [7.008, 7.414, 7.448], [8.808, 6.131, 5.924], [6.715, 4.896, 8.213], [2.352, 7.602, 7.494], [9.245, 1.074, 12.63], [8.712, 0.802, 5.273], [-0.002, 8.468, 10.388], [2.51, 1.845, 7.584], [7.984, 9.497, 11.552], [6.714, 6.152, 11.936], [8.92, 0.867, 9.897], [8.34, 1.469, 23.475], [2.984, 6.592, 19.351], [8.262, 10.09, 19.451], [4.757, 6.697, 18.065], [4.143, 10.128, 17.735], [8.31, 3.22, 21.521], [8.966, 2.911, 17.623], [5.504, 8.368, 11.579], [0.655, 8.455, 23.548], [4.04, 1.48, 19.64], [7.328, 5.259, 18.661], [9.668, 6.922, 17.692], [4.464, 4.957, 22.005], [8.343, 8.461, 23.484], [8.307, 10.208, 21.529], [1.856, 4.989, 19.705], [5.584, 3.21, 21.708], [3.094, 1.462, 23.487], [8.313, 6.719, 21.519], [4.425, 4.981, 19.947], [0.34, 6.714, 21.719], [2.513, 3.143, 19.456], [3.355, 4.333, 15.134], [9.469, 4.913, 19.94], [3.096, 8.452, 23.475], [7.054, 6.71, 23.101], [1.439, 1.35, 19.387], [9.72, 4.965, 22.006], [4.681, 2.648, 11.618], [8.268, 5.64, 15.68], [7.048, 3.215, 23.101], [3.061, 6.691, 21.527], [8.602, 6.664, 19.358], [2.794, 10.267, 19.32], [9.72, 8.46, 22.018], [3.054, 10.214, 21.53], [3.055, 3.202, 21.521], [3.094, 4.948, 23.481], [9.72, 1.463, 22.013], [0.653, 1.463, 23.543], [0.65, 4.963, 23.539], [7.051, 10.212, 23.109], [5.558, 8.594, 18.266], [0.644, 5.025, 15.516], [0.332, 3.213, 21.722], [1.805, 10.208, 23.118], [5.904, 8.458, 23.533], [0.333, 10.21, 21.735], [8.224, 3.358, 19.388], [5.445, 4.773, 18.263], [5.899, 4.961, 23.53], [1.828, 8.35, 19.133], [8.34, 4.969, 23.472], [7.688, 5.977, 13.578], [5.34, 1.522, 17.783], [6.476, 0.084, 18.762], [9.135, 1.476, 19.82], [1.803, 6.705, 23.112], [0.301, 8.65, 17.819], [4.232, 8.552, 19.892], [4.463, 1.462, 22.011], [9.645, 8.495, 19.85], [5.901, 1.468, 23.534], [1.254, 3.193, 17.603], [7.19, 8.184, 19.315], [4.472, 8.456, 22.008], [-0.051, 1.577, 17.595], [5.579, 10.212, 21.724], [9.499, 10.205, 17.857], [1.804, 3.209, 23.11], [5.586, 6.707, 21.71], [3.675, 3.7, 17.841], [3.826, 1.699, 16.08], [3.012, 0.039, 15.813], [-0.059, 9.205, 13.036], [6.394, 0.734, 16.23], [6.525, 8.442, 16.512], [8.506, 10.032, 14.911], [6.297, 2.903, 18.996], [6.547, 9.723, 15.154], [10.048, 0.205, 14.125], [5.548, 2.072, 13.848], [6.21, 10.304, 13.245], [8.007, 3.88, 16.283], [3.89, 8.816, 12.387], [9.952, 6.507, 15.576], [4.43, 9.555, 15.103], [5.053, 3.496, 14.904], [2.293, 6.174, 17.382], [1.67, 10.3, 17.344], [6.063, 4.828, 14.268], [10.301, 1.415, 15.652], [2.134, 4.55, 16.569], [1.691, 0.135, 14.535], [5.94, 3.449, 16.584], [0.388, 8.199, 15.912]]}, "run_times": ["melt and quench of 2 cells with the learned potential PET-MAD, 64 runs (168 atoms): 2,199 to 11,601 s each on 4 vCPUs (AMD EPYC, Intel Xeon).", "r²SCAN relaxation, 127 runs (168 atoms): 124 to 690 s each on 16 vCPUs (AMD EPYC, Intel Xeon).", "HSE06 single point, 4 runs (168 atoms): 436 to 1,161 s each on 16 vCPUs (AMD EPYC, Intel Xeon)."]}